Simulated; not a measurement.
{"formula": "Y11Co4Zn9", "space_group": "Cmmm", "property": "orbital make-up of the electronic states", "method": {"name": "r²SCAN, with Löwdin's projections of the states", "program": "our DFT code", "known_error": "In our tests on 61 crystals, our DFT code and VASP agreed within 0.05 eV on a centre and 1 point on a share nine times in ten, but another choice of orbitals often changes a share by 10 to 60% of itself, and typically moves a centre by 0.1 eV, or by 0.3 for an early metal's d and 0.7 for a metal's p."}, "notes": ["Our DFT code projects the states on free atoms' orbitals, made orthogonal by Löwdin's method, and our own script averages over energy, so counts and shares are approximate.", "A shell's centre is the mean energy of the middle 80% of its filled states, over all its element's atoms, and its marks are the means around their 10% and 90% points. Its count includes its share of the bonds, so a formally empty shell has one too.", "In our tests against measurement (in arXiv:1505.05245 and arXiv:2007.11150), r²SCAN put the d states of Zn and Cd 1.6 to 3.2 eV too high.", "Energies are from the Fermi level, and states are counted down to −12 eV, or −17 for Y 4d and Zn 3d. A shell may have gaps between its marks, so its centre is a mean and needn't be a level. Weight in a distant band can pull a mark far out, and the centre too.", "Densities of states are of both spins, and are converged to about 5%, except beside narrow peaks and in dips. Those at the Fermi level are averaged over about 0.1 eV, so beside a steep edge they take in its tail.", "The rest of the states lies in shells that aren't named, such as most elements' outer s, or in no orbital, as between the atoms. Most metals' empty p shells aren't projected on, so their neighbours' counts and shares take in part of that weight.", "The d shell of Y is wide enough to take in part of the neighbours' states, so its weight in the filled states and at the Fermi level can be too high.", "The remaining notes are on the crystal's structure and ground state.", "r²SCAN puts the magnetic metals Cr, Fe and Co too low in energy beside many of their compounds, so one that has been made can seem unstable, most of all where that element is among its competing phases.", "r²SCAN can give a metal moments that are too large, or that the real one lacks, and can choose the wrong order."], "values": {"filled_shells": {"Y 4d": {"electrons_per_atom": 2.5, "centre_eV": -1.73, "lower_mark_eV": -4.4, "upper_mark_eV": -0.3}, "Co 3d": {"electrons_per_atom": 7.9, "centre_eV": -1.95, "lower_mark_eV": -2.9, "upper_mark_eV": -1.0}, "Zn 3d": {"electrons_per_atom": 9.9, "centre_eV": -7.12, "lower_mark_eV": -7.3, "upper_mark_eV": -7.0}}, "states_at_the_fermi_level_per_eV_per_atom": 0.56, "mean_states_per_eV_per_atom_in_ranges_from_the_fermi_level": {"−1.5 to 0 eV": 0.86, "−0.3 to 0 eV": 0.57, "0 to 0.3 eV": 0.57, "0 to 1.5 eV": 0.61}, "shares_at_the_fermi_level_percent": {"Y 4d": 61, "Co 3d": 7, "Zn 3d": 1, "the rest": 31}, "states_at_the_fermi_level_per_eV_per_atom_of_its_element": {"Y 4d": 0.75, "Co 3d": 0.22, "Zn 3d": 0.012}}, "structure": {"cell": {"a": 13.742, "b": 20.59, "c": 3.583}, "sites": [["Y", "2a", 0, 0, 0], ["Y", "4g", 0.2865, 0, 0], ["Y", "4i", 0, 0.1684, 0], ["Y", "4i", 0, 0.3619, 0], ["Y", "8p", 0.2494, 0.1672, 0], ["Co", "8q", 0.1374, 0.4096, 0.5], ["Zn", "2c", 0.5, 0, 0.5], ["Zn", "8q", 0.1056, 0.2631, 0.5], ["Zn", "8q", 0.14, 0.0739, 0.5]], "relaxed_in": "r²SCAN", "starting_structure": "a calculated one from the Alexandria database"}, "ground_state": {"method": "r²SCAN", "program": "our DFT code", "energy_above_hull_meV_per_atom": 42, "magnetic_order": "ferromagnetic"}, "notes_on_the_results": {"notes": ["Within 1.5 eV of the Fermi level the density of states, per eV and atom and averaged over about 0.1 eV, is highest (1.20) at −1.15 eV. It stays above half of that from −2.98 to −0.23 eV, which reaches beyond those 1.5 eV. Within 1.5 eV of the Fermi level it is lowest (0.50) at +0.70 eV."]}, "run_times": {"this_property": ["Our DFT code, r²SCAN single point with density of states (24 atoms, 90 k-points, 648-point k-mesh for the density of states, spin-polarised): 6.5 min on 16 vCPUs (Intel Xeon)."]}}